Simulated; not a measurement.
{"formula": "CsIrWO6", "space_group": "Imma", "property": "plasma frequency and Fermi velocity", "method": {"name": "r²SCAN", "program": "The DFT code and BoltzTraP2 26.3.1", "known_error": "In our tests on 28 metals, its plasma frequencies missed the measured ones by 13% in the median and were mostly too high, most of all in the magnets Fe and FeSn, at 1.7 and 2.6 times the measured."}, "notes": ["BoltzTraP2 interpolated the bands from 595 irreducible k-points. The sums over the Fermi surface are at 300 K, without spin–orbit coupling. The plasma frequency is Drude's, unscreened. All electrons are taken to have one mean free path λ, which isn't calculated. Correlations that make electrons heavier are left out.", "These are the figures of the magnetic order that is given, and can change much with that order.", "The remaining notes are on the crystal's structure and ground state.", "Without a U, r²SCAN can turn an insulating oxide or halide with moments into a metal.", "The magnetic orders were compared without spin–orbit coupling, which is strong on Ir, and can change which is lowest.", "r²SCAN can give a metal moments that are too large, or that the real one lacks, and can choose the wrong order."], "structure": {"cell": {"a": 7.124, "b": 7.305, "c": 10.282}, "sites": [["Cs", "4e", 0, 0.25, 0.6236], ["Ir", "4c", 0.25, 0.25, 0.25], ["W", "4a", 0, 0, 0], ["O", "4e", 0, 0.25, 0.3196], ["O", "4e", 0, 0.25, 0.9381], ["O", "16j", 0.1891, 0.0622, 0.1218]], "relaxed_in": "r²SCAN", "starting_structure": "a calculated one from the Alexandria database"}, "values": {"plasma_frequency_eV": 0.74, "rms_fermi_velocity_1e5_m_per_s": 0.98, "resistivity_times_mean_free_path_1e-16_ohm_m2": 101, "lowest_plasma_frequency_eV": 0.59, "highest_plasma_frequency_eV": 0.93, "resistivity_times_mean_free_path_along_best_axis_1e-16_ohm_m2": 74.3, "resistivity_times_mean_free_path_along_worst_axis_1e-16_ohm_m2": 172}, "ground_state": {"method": "r²SCAN", "program": "dft", "energy_above_hull_meV_per_atom": 38, "magnetic_order": "antiferromagnetic"}, "notes_on_the_results": {"notes": ["The plasma frequency is 0.93 eV along a, 0.66 along b and 0.59 along c, with a root mean square of 0.74. On their own k-mesh, these sums have 0.32 states per eV and atom at the Fermi level.", "The resistivity times λ is 74.3 × 10⁻¹⁶ Ω m² along a, 95.2 along b and 172 along c, with a harmonic mean of 101.", "The remaining notes are on the crystal's structure and ground state.", "Spin–orbit coupling takes the ground state's density of states at the Fermi level from 0.33 to 0.22 per eV per atom."]}, "run_times": {"this_property": ["r²SCAN single point with band energies, 5 runs (18 atoms, 7×7×7 k-mesh, spin-polarised): from 29 s (bands at 320 k-points) to 1.8 min (bands at 595 k-points) on 16 vCPUs, summing to 5.6 min.", "BoltzTraP2, band interpolation and Boltzmann transport, 3 runs (18 atoms, 8 bands): from 4 s (88 irreducible k-points) to 5 s (205 irreducible k-points) on 4 vCPUs (AMD EPYC), summing to 13 s.", "Together these used 91 vCPU-minutes."]}}